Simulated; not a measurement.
{"formula": "Y3Cu", "space_group": "Pnma", "property": "a calculation that gave no result", "of": {"calculation": "magnetocrystalline anisotropy", "settings": {"functional": "r2SCAN", "self-consistent": false}}, "method": {"name": "magnetocrystalline anisotropy, for the crystal as relaxed in r²SCAN", "program": "dft"}, "caution": "The crystal's structure or ground state is in some doubt; see the notes after the results.", "structure": {"cell": {"a": 6.949, "b": 9.817, "c": 6.479}, "sites": [["Y", "4c", 0.0249, 0.25, 0.1397], ["Y", "8d", 0.1819, 0.0638, 0.6807], ["Cu", "4c", 0.394, 0.25, 0.9443]], "relaxed_in": "r²SCAN", "starting_structure": "a calculated one from the Alexandria database"}, "ground_state": {"method": "r²SCAN", "program": "dft", "energy_above_hull_meV_per_atom": 12, "magnetic_order": "ferromagnetic"}, "notes_on_the_results": {"notes": ["The anisotropy is not settled, since the spins' response to spin–orbit coupling could not be solved.", "The remaining notes are on the crystal's structure and ground state.", "DFT often gives a metal weak moments that the real one lacks, so this one's may not be real."]}, "run_times": {"this_calculation": ["r²SCAN single point with force-theorem magnetic anisotropy, stopped by an error (16 atoms, 96 k-points, spin-polarised): 2.0 min on 16 vCPUs (AMD EPYC)."]}}